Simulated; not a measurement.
{"step": "AlHCl2* → AlHCl* + Cl*", "face": "Mo(110)", "about": "Part of a network of reactions for the thermal atomic layer deposition of Mo on itself. The slab was cut from the crystal at rev-vdW-DF2's lattice (a = 3.149 Å), and is 6.7 Å thick, with its lowest 50% of atoms held. In rev-vdW-DF2's tests of this slab with Cl, CO and an adatom, a finer k-mesh than the energies' moved an energy of adsorption by up to 0.03 eV (1.5%), a wider cell (where the site was the same) by 0.02 eV (0.8%), and more held layers by 0.02 eV (0.9%), where the percentages are of those energies' mean size. ", "method": "Plane-wave PAW DFT in our DFT code. rev-vdW-DF2 made the structures and vibrations, from starts that learned potentials proposed, and r²SCAN+rVV10, optB88-vdW and RPBE are single points on those structures. optB88-vdW is close kin to rev-vdW-DF2, so their agreement shows little, and RPBE has no dispersion, so it binds large fragments too weakly. A star marks what is adsorbed. Each fragment is alone in its cell on a clean face, where a film that grows is crowded and rough. Energies are electronic, with no zero-point energy unless they say so. The slab is Mo64, with its lowest 32 atoms held, in a cell of 1.12 nm² by 25 Å, with a dipole correction. Its k-mesh is 2×2 shifted for structures and 3×3 for energies, which are extrapolated from a Gaussian smearing of 0.2 eV. Each energy had a search for lower electronic states. rev-vdW-DF2's also tested for a magnet, and the other methods have spin only where it found one. Wavenumbers are with the slab held still, so by the reduced mass the stretch of a bond to one of its atoms is too low, by up to about half where that atom is much the lighter. Reactants and products are each at their lowest found, and apart, from runs that aren't among those timed here. Free molecules and solids were relaxed in rev-vdW-DF2 too, in cells and meshes of their own, and each method has one cutoff for them and the slab. Atoms count as bonded within 1.22 times the sum of their covalent radii plus 0.1 Å, and hollows of different stacking aren't told apart.", "search": "The learned potential PET-MAD began 18 scans and 40 guesses with the bonds half made, and refined the lowest, which it also tried at 24 other places. Another learned potential climbed from 32 copies of the lowest tops. DFT tried 2 of the lowest paths, and a lower one may exist. Moves between sites and conformers are taken to be faster than the step. One calculator jumped between all these structures, which is the likely cause of any warning on its trajectory's energy.", "known_errors": ["Against 15 barriers of small molecules on Ru, Rh, Ir and NiAl, derived from measurements (three are those of functionals that match molecular beams, one of them RPBE), the mean absolute error was 0.41 eV (46% of the mean size) in rev-vdW-DF2, 0.50 (55%) in r²SCAN+rVV10, 0.35 (39%) in optB88-vdW and 0.16 (18%) in RPBE. On average rev-vdW-DF2 put the 7 from the gas 0.56 eV (77%) too low, the 5 splittings on the surface 0.29 eV (31%) too low and the 3 recombinations 0.28 eV (22%) too high. In rev-vdW-DF2, 29 differences between them of over 0.2 eV (0.87 on average) were 58% off, and 86% had the right sign. So rev-vdW-DF2 missed our pass mark (0.2 eV and 25%, with differences under 50% off and 85% right in sign). RPBE met it. Trends between faces are barely tested. No measured case had a halogen, a precursor or a large ligand, or was on Mo or a silicide.", "In all 26 whole reactions that were checked against tabulated enthalpies (of metal halides, carbonyls and RuO₄), all four methods put the way from the gaseous precursor to the film too far uphill, by a mean 1.6 to 1.9 eV a molecule (47% to 57% of the mean size). Their spread doesn't show this error, and how it's shared among the steps is unknown.", "A random 162 steps were searched again on PET-MAD alone, about three times as hard and from another seed. In rev-vdW-DF2 its top was over 0.1 eV lower (about 14% of a typical barrier) in 24, and that much higher in 11. Only 10 of the lower ones were converged saddles that lead to the products, and those were at most 0.5 eV lower.", "As a test of the program alone, VASP made r²SCAN+rVV10 single points on the same structures for 1099 steps of smaller fragments without spin. Its barriers differed from our DFT code's by a mean 0.004 eV (0.6% of their mean size), and by at most 0.03."], "outcome": "In DFT a rough band between a minimum of the reactants and one of the products showed no saddle above both, so the top is the highest minimum on it.", "top_above_the_reactants_eV": {"rev-vdW-DF2": 0.0, "r²SCAN+rVV10": 0.0, "optB88-vdW": 0.0, "RPBE": 0.0, "range": "0.00 eV, of values near zero (0.00 eV without RPBE)"}, "top_above_the_free_molecule_eV": {"rev-vdW-DF2": -2.6, "r²SCAN+rVV10": -2.93, "optB88-vdW": -2.54, "RPBE": -1.67, "range": "1.26 eV, 52% of their mean size (0.39 eV without RPBE)", "signs": "agree"}, "reaction_energy_eV": {"rev-vdW-DF2": -0.7, "r²SCAN+rVV10": -0.72, "optB88-vdW": -0.66, "RPBE": -0.79, "range": "0.13 eV, 18% of their mean size (0.06 eV without RPBE)", "signs": "agree"}, "rates": {"about": "By transition-state theory, at kT/h over the highest in free energy of the top and the two sides, with no tunnelling, diffusion or count of equivalent paths. Where two fragments meet, a constant is per site, and is to be multiplied by both coverages. The adsorbate's atoms vibrate harmonically on a rigid slab, with imaginary modes and those under 50 cm⁻¹ raised to that, which understates the entropy of what is loosely bound.", "°C": [200, 300, 400], "forward": {"rev-vdW-DF2_zero_point_change_to_the_top_eV": 0.0, "rev-vdW-DF2_prefactor_over_the_top_at_300_°C_per_s": "1.2e+13", "log10_rate_constant_per_s": {"rev-vdW-DF2": [13.0, 13.1, 13.1], "r²SCAN+rVV10": [13.0, 13.1, 13.1], "optB88-vdW": [13.0, 13.1, 13.1], "RPBE": [13.0, 13.1, 13.1], "range": [0.0, 0.0, 0.0], "range_without_RPBE": [0.0, 0.0, 0.0]}}, "backward": {"rev-vdW-DF2_zero_point_change_to_the_top_eV": 0.0, "rev-vdW-DF2_prefactor_over_the_top_at_300_°C_per_s": "8.6e+12", "log10_rate_constant_per_s": {"rev-vdW-DF2": [5.4, 6.7, 7.7], "r²SCAN+rVV10": [5.2, 6.6, 7.6], "optB88-vdW": [5.7, 7.0, 8.0], "RPBE": [4.4, 6.0, 7.1], "range": [1.3, 1.0, 0.9], "range_without_RPBE": [0.5, 0.4, 0.4]}}, "from_the_gas": {"about": "Of an ideal gas that is trapped at every collision, and then either leaves or takes this step, on 15 sites a nm².", "collisions_per_site_and_s_at_10_Pa": [8100.0, 7400.0, 6800.0], "log10_chance_per_collision": {"rev-vdW-DF2": [0.0, 0.0, 0.0], "r²SCAN+rVV10": [0.0, 0.0, 0.0], "optB88-vdW": [0.0, 0.0, 0.0], "RPBE": [0.0, 0.0, 0.0], "range": [0.0, 0.0, 0.0], "range_without_RPBE": [0.0, 0.0, 0.0]}}}, "in_rev-vdW-DF2": {"apart": {"AlHCl2*": "Al to 3 Mo; Cl to 1 Mo (×2); H to 1 Mo", "AlHCl*": "Al to 4 Mo; H to 1 Mo", "Cl*": "Cl to 3 Mo"}, "along_the_path": {"before": {"eV_against_the_top_on_the_structures_mesh": 0.0, "parting_Al1–Cl3_Å": 2.19, "bonded": "Al to 3 Mo; Cl to 1 Mo (×2); H to 1 Mo"}, "top": {"eV_against_the_top_on_the_structures_mesh": 0.0, "parting_Al1–Cl3_Å": 2.19, "bonded": "Al to 3 Mo; Cl to 1 Mo (×2); H to 1 Mo"}, "after": {"eV_against_the_top_on_the_structures_mesh": -0.63, "parting_Al1–Cl3_Å": 4.39, "bonded": "Al to 3 Mo; Cl to 3 Mo; H to 1 Mo"}}, "at_the_top": {"bonds_to_the_slab_Å": {"Al1–Mo(s)": [2.56, 2.69, 2.76], "Cl2–Mo(s)": [2.83], "Cl3–Mo(s)": [2.76], "H4–Mo(s)": [1.92]}, "own_bonds_Å": {"Al1–Cl2": 2.2, "Al1–Cl3": 2.19, "Al1–H4": 1.74}, "bader_charge_e": -0.38, "bader_charges_e": {"Al1": 1.8, "Cl2": -0.77, "Cl3": -0.77, "H4": -0.64}, "work_function_eV": {"clean": 4.84, "with_it": 4.71}, "d_band_centre_of_the_bonded_atoms_when_clean_eV": -0.21, "largest_move_of_a_slab_atom_Å": 0.09, "wavenumbers_cm-1": "43 65 71 100 116 156 268 339 391 446 1092 1318", "structure_Å": "Al1 0.00 0.00 2.08; Cl2 -1.68 1.19 2.84; Cl3 -0.11 -2.08 2.78; H4 1.56 0.76 1.95; Mo(s) 1.33 0.82 0.05; Mo(s) -0.56 -1.80 0.07; Mo(s) -1.52 0.85 0.04"}}, "notes": ["No barrier was sought between the gas and its adsorbed state."], "run_times": ["a search for a fragment's poses with the learned potential PET-MAD (68 atoms): 326 s on 16 vCPUs (AMD EPYC).", "a search for a step's saddles with the learned potential PET-MAD (68 atoms): 752 s on 16 vCPUs (Intel Xeon).", "rev-vdW-DF2 search for a saddle and its ends in our DFT code, with the learned potential PET-MAD choosing the steps, 2 runs (68 atoms): 409 to 2,254 s each on 16 vCPUs (AMD EPYC).", "rev-vdW-DF2 relaxation of a slab in our DFT code (64 atoms): 29 s on 16 vCPUs (AMD EPYC).", "rev-vdW-DF2 single point on a slab in our DFT code, with a search for lower electronic states, 3 runs (64 to 68 atoms): 20 to 1,035 s each on 16 vCPUs (AMD EPYC, Intel Xeon).", "r²SCAN+rVV10 single point on a slab in our DFT code, with a search for lower electronic states, 2 runs (64 to 68 atoms): 166 to 176 s each on 16 vCPUs (AMD EPYC).", "optB88-vdW single point on a slab in our DFT code, with a search for lower electronic states, 2 runs (64 to 68 atoms): 41 to 72 s each on 16 vCPUs (AMD EPYC).", "RPBE single point on a slab in our DFT code, with a search for lower electronic states, 2 runs (64 to 68 atoms): 45 to 106 s each on 16 vCPUs (AMD EPYC).", "searches for saddles and their ends with a learned potential, and not DFT (68 atoms): 18 s on one shared H100.", "rev-vdW-DF2 force constants of an adsorbate by finite differences in our DFT code (68 atoms): 351 s on 16 vCPUs (AMD EPYC)."]}